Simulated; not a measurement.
{"formula": "Zr2O(PO4)2", "space_group": "Cmce", "property": "quasiparticle band gap", "method": {"name": "G₀W₀ from r²SCAN, without phonons or spin–orbit coupling, but for the values that name the coupling", "program": "dft", "known_error": "In our tests on 47 oxides of early transition metals, G₀W₀ from r²SCAN was nearly always too wide: by 0.3 eV on average against ten band gaps, and by 1.2 against 37 edges of absorption. With Ti, V or Cr that is probably partly because our basis is incomplete."}, "notes": ["For the gap with spin–orbit coupling, each band edge is moved as the coupling moves it in r²SCAN.", "Excitons absorb light below this gap: by some tens of meV in a covalent semiconductor, by up to several tenths of an eV in an oxide, and by 1 to 4 eV where molecular ions or separate groups, such as NO₂⁻ or VO₄³⁻, hold them.", "The DFT code gives the quasiparticle levels, and our own scripts extrapolate them in plane waves and k-points and interpolate them onto a denser mesh of k-points.", "Coordinates of k are in the reciprocal axes of the conventional cell."], "caution": "Some of these results are doubtful; see the notes after them.", "values": {"band_gap_eV": 7.12, "gap_type": "indirect", "valence_top_at": "Γ", "conduction_bottom_at": "zone-boundary point k = (0.5, 0.5, 0.5)", "least_direct_gap_eV": 7.31, "least_direct_gap_at": "zone-boundary point k = (0.5, 0.5, 0.5)", "numerical_error_eV": 0.09, "quasiparticle_weight_at_valence_top": 0.78, "quasiparticle_weight_at_conduction_bottom": 0.82, "gap_between_the_same_states_in_r²SCAN_eV": 4.88, "gap_between_the_same_states_with_bare_exchange_eV": 15.9, "band_gap_with_spin_orbit_eV": 7.12, "least_direct_gap_with_spin_orbit_eV": 7.31}, "structure": {"cell": {"a": 6.666, "b": 8.704, "c": 11.925}, "sites": [["Zr", "8f", 0, 0.2057, 0.0627], ["P", "8f", 0, 0.1068, 0.3533], ["O", "4a", 0, 0, 0], ["O", "8f", 0, 0.0632, 0.6228], ["O", "8f", 0, 0.1383, 0.229], ["O", "16g", 0.1754, 0.1904, 0.415]], "relaxed_in": "r²SCAN", "starting_structure": "a measured one from the Crystallography Open Database"}, "ground_state": {"method": "r²SCAN", "program": "dft", "energy_above_hull_meV_per_atom": 0, "band_gap_eV": 4.88, "magnetic_order": "none"}, "notes_on_the_results": {"notes": ["In r²SCAN the valence-band top is at the zone-boundary point k = (0, 0, 0.5), where G₀W₀'s band is too near its own top to tell which is higher.", "On 18 k-points, with the screening and the empty bands cut off at 100 eV, G₀W₀'s gap is an unconverged 6.72 eV. Extrapolating the mesh, from 9 and 18 points, changes that by 0.00 eV. Extrapolating the basis, by runs with harder PAW files and cutoffs of up to 260 eV on a coarser mesh, and by a remainder that is fitted to higher cutoffs in small cells, changes it by +0.40 eV. An edge lies between the mesh's points, where the correction is interpolated. The numerical error is about ±0.09 eV, mostly from the basis.", "Spin–orbit coupling changes r²SCAN's gap by under 0.02 eV."]}, "run_times": {"this_property": ["G₀W₀@r²SCAN quasiparticle energies with their ground state, 3 runs (26 atoms): from 25 s (3 k-points, 873 bands, 100 eV screening cutoff) to 52 s (9 k-points, 873 bands, 100 eV screening cutoff) on 4 vCPUs (AMD EPYC), summing to 2.0 min.", "G₀W₀@r²SCAN quasiparticle energies with their ground state, 2 runs (26 atoms): 25 s (3 k-points, 1,753 bands, 165 eV screening cutoff) and 38 s (18 k-points, 873 bands, 100 eV screening cutoff) on 16 vCPUs (AMD EPYC).", "G₀W₀@r²SCAN quasiparticle energies with their ground state (26 atoms, 3 k-points, 3,381 bands, 260 eV screening cutoff): 51 s on 60 vCPUs (Intel Xeon).", "r²SCAN single point with band energies, 2 runs (26 atoms, 30 k-points): 13 s (bands at 6 k-points) and 14 s (bands at 1 k-point) on 4 vCPUs (AMD EPYC).", "r²SCAN+SOC single point with band energies (26 atoms, 30 k-points, with a search for the band edges over many further k-points): 32 s on 16 vCPUs (AMD EPYC).", "Together these used 86 vCPU-minutes."]}}